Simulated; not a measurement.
{"formula": "Sc5Ag", "space_group": "Cm", "property": "magnetic ground state among collinear orders", "method": {"name": "r²SCAN", "program": "dft", "known_error": "On metals with no moment on V to Ni or in an f shell in our tests, it told rightly whether a magnet has a net moment or is an antiferromagnet in 4 of 7, gave moments to 7 of 18 that have no magnetic order, and made weak magnets' moments several times too large. Its competing phases and elements may have used any of our builds. Put on one zero, their energies agreed within 0.13 meV per atom in nine of ten, but about one magnetic run in fifty ended in another state."}, "notes": ["The moments are spins alone, and a site's is that within a sphere whose radius is about 0.4 of its atom's shortest bond.", "A label such as Sc2 counts that element's sites, in the structure's order."], "caution": "Some of these results are doubtful; see the notes after them.", "values": {"magnetic_order": "antiferromagnetic", "kind_of_order_is_decided_in_this_method": true, "net_moment_μB_per_formula_unit": 0.0, "site_moments_μB": {"Sc2": [0.08, -0.08], "Sc4": [0.13, -0.13], "Sc5": [0.12, -0.12], "Sc3": [0.36, -0.36], "Sc1": [0.25, -0.25]}, "list_of_orders": [{"order": "the ground state's order (spins opposed in all of the Sc1–Sc3 pairs at 5.22 Å and all of the Sc3–Sc3 pairs at 5.27 Å)", "energy_meV_per_magnetic_atom": -9.2}, {"order": "spins opposed in none of the Sc1–Sc3 pairs at 5.22 Å and all of the Sc3–Sc3 pairs at 5.27 Å", "energy_meV_per_magnetic_atom": -4.2}, {"order": "parallel spins", "energy_meV_per_magnetic_atom": 0}]}, "structure": {"cell": {"a": 16.017, "b": 3.365, "c": 5.267, "beta": 99.02}, "sites": [["Sc", "2a", 0, 0, 0], ["Sc", "2a", 0.1266, 0, 0.5468], ["Sc", "2a", 0.3203, 0, 0.9171], ["Sc", "2a", 0.4486, 0, 0.4724], ["Sc", "2a", 0.7812, 0, 0.3997], ["Ag", "2a", 0.6501, 0, 0.9927]], "relaxed_in": "r²SCAN", "starting_structure": "a calculated one from the Alexandria database"}, "ground_state": {"method": "r²SCAN", "program": "dft", "energy_above_hull_meV_per_atom": 67}, "notes_on_the_results": {"notes": ["By their coarse meshes of k-points, the list's energies can be several meV off.", "The crystal's relaxation began in space group Amm2 with 6 atoms in the primitive cell, and didn't keep that symmetry.", "Another structure of this formula, one from Alexandria in space group P4/mmm, lies 16 meV per atom below the crystal.", "Spins are parallel out to 3.36 Å, and opposed in all of the Sc1–Sc3 pairs at 5.22 Å and in all of the Sc1–Sc1 pairs at 5.27 Å. DFT often gives a metal weak moments that the real one lacks, so this one's may not be real.", "This is the lowest state found from 48 collinear starts. The list's distances and energies, per magnetic atom, are from rougher runs with fewer k-points, on one structure close to the final one. With the two compared states relaxed and with the full k-points, this state lies 7.9 meV per magnetic atom below parallel spins. The list leaves out further states. The atoms that count as magnetic here are 2/5 of the Sc."]}}